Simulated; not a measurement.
{"title": "First ligand exchange, on hydroxylated wurtzite ZnO(0001), with 5.6 bridging OH per nm²: BCl₃ binds at O–H and loses Cl as HCl", "sort": "first ligand exchange", "process": "Steps of this sort occur in a precursor's half-cycle of atomic layer deposition. These molecules and this surface are one of many combinations that were calculated for comparison, and need not be a working process.", "equation": "O–H* + BCl₃ → O–BCl₂* + HCl", "notation": "A star marks what is bound to the surface.", "surface": "hydroxylated wurtzite ZnO(0001), with 5.6 bridging OH per nm²", "molecules": ["BCl₃, boron trichloride", "HCl, hydrogen chloride"], "series": [{"series": "on several surfaces: BCl₃ binds at X–H and loses Cl as HCl", "what_changes": "the surface", "here": "hydroxylated wurtzite ZnO(0001), with 5.6 bridging OH per nm²"}, {"series": "on hydroxylated wurtzite ZnO(0001), with 5.6 bridging OH per nm²: MCl₃ binds at O–H and loses Cl as HCl", "what_changes": "the central atom M", "here": "B"}], "method": {"slab": "The slab was cut from the bulk crystal, with 4 bilayers, of which the lowest 2 are held. It has one OH for every two top Zn, at places that were sought with the learned potential PET-MAD and ranked in r²SCAN+rVV10. Its back has H on half of the O, which fills its bands. The cell has r²SCAN+rVV10's own lattice constants. The slab is undoped, so the field of the crystal's spontaneous polarisation isn't screened by carriers. For this record DFT relaxed all but the 54 held atoms of the slab's 114 (Zn₄₈H₁₂O₅₄), in a periodic cell of 11.17 by 11.17 Å at 120° (1.08 nm²) that is 27.5 Å high. Any DFT that went into making the slab beforehand, as for its lattice constants, was done in our DFT code, another plane-wave PAW code.", "dft": "Plane-wave PAW DFT in VASP 6.6.1, with a cutoff of 500 eV, the Γ point alone, Gaussian smearing of 0.01 eV and a dipole correction. Each gas is one molecule in a box, at the same cutoff. The PAW datasets are VASP's B_GW, Cl_h, H_GW, O_GW_new and Zn_GW, whose projectors are applied in real space on slabs. Structures were converged on r²SCAN+rVV10's own forces, to 0.03 eV/Å unless a doubt says otherwise, by our optimiser, in which a learned potential only chooses the next point. Each energy is then a single point from a fresh start, with its total moment held at a whole number. Where a closed shell on a slab had orbitals that polarise easily, or a narrow gap, a start with opposed moments was tried too, and a triplet if that won, if the gap was narrow or, in r²SCAN+rVV10, if one atom had filled and empty levels close together. A molecule with a small gap was tried at other total moments. Other methods began from r²SCAN+rVV10's moments, and on a slab kept an open shell's total. The lowest state is given, and that search can miss a lower one. The values in HSE06-D3(BJ), rev-vdW-DF2 and RPBE are such single points on r²SCAN+rVV10's structures, and not those methods' own minima or saddles. RPBE has no dispersion term, so can put a state that dispersion binds, as it does a large adsorbed molecule, far too high. Short launches in RPBE start each run, seed its spins, and print the charges of r²SCAN+rVV10's orbitals, which they then hold still. Their energies and forces, of which VASP can warn, aren't used.", "search": "Paths were searched with the potential PET-MAD (PET-MAD-S 1.6, learned from r²SCAN without spin), with D3(BJ) added. From 8 choices of reacting atoms it relaxed 160 poses with the bonds half made, tried to climb from 30 of them to saddles, and drove the bonds from 52 other starts, and found 0 paths. The choices were of these sorts: at an OH bonded to three Zn, with that group's own hydrogen; at an OH bonded to three Zn, with the proton of a neighbour, an OH bonded to three Zn; at an O atom bonded to four Zn, with the proton of a neighbour, an OH bonded to three Zn. A second learned potential made 140 further searches for saddles and relaxed 200 poses of the adsorbed gas. The path that is given began as the second potential's proposal. 3 of the lowest paths were then tried in DFT. The record gives one that runs downhill from the gas if there is one, and otherwise the lowest, preferring those without side reactions. Each saddle has a negative curvature in DFT, and was followed down on both sides. A lower path, or another reaction altogether, may exist. Any barrier between the gas and the path's start wasn't searched for in DFT.", "zero_point_terms": "They are harmonic, from the vibrations of 9 atoms at and around the reacting bonds, with all the others held. Each is for r²SCAN+rVV10's own states, and needn't suit a method whose value is between others. DFT's are from central differences of 0.03 Å, which soften the turning of an X–H, so that a free H₂'s or HF's reads up to about 200i cm⁻¹. "}, "known_errors": ["This sort of step missed our check against measurements. Against 4 measured apparent activation energies, of silanes with silica's OH and of water with Al–CH₃, with zero-point terms added, r²SCAN+rVV10 was off by 0.27 eV on average (31% of their mean size), and too low in 2. On the same structures the error was 0.26 eV (30%) in HSE06-D3(BJ), 0.28 eV (33%) in rev-vdW-DF2, 0.48 eV (56%) in RPBE. Of 5 differences over 0.3 eV between those cases, r²SCAN+rVV10 had the right sign in 3, and was off by 0.45 eV (55%) on average. One reference was measured in supercritical CO₂, and one is our slope through two measured rates. No barrier of a metal precursor, or on a nitride, was checked. As a rough test of energies, one molecule's ligand exchanges in r²SCAN+rVV10 released this share of a whole cycle's measured heat, which includes the film's condensation: 72% for Al₂O₃. These checks, and any counts of repeated searches, are from calculations in our DFT code, another code. On our DFT code's structures for 81 cases, VASP's barriers and energies differed from that code's by a mean 0.016 eV in r²SCAN+rVV10 (1.4% of their mean size), by 0.009 eV or less in HSE06-D3(BJ) and RPBE (under 1%), and by 0.031 eV in rev-vdW-DF2 (3%). In the 38 quickest of 64 cases that were repeated whole, r²SCAN+rVV10's values differed by a median 0.013 eV (1%). But three of those searches ended with another path or site, and had values up to fourfold, or 1.5 eV, apart.", "In 97 random steps of this kind, searched with one potential, a second search with twice the tries found a path more than 0.1 eV lower, or one with no barrier, in 16, where barriers averaged 0.9 eV. Three slower ones hadn't ended, and neither search can find a mechanism that wasn't among its routes.", "In our DFT code, a finer k-mesh moved barriers and reaction energies by under 0.01 eV on average (under 1%), and by 0.17 eV at most.", "Energies are electronic ones, extrapolated to no smearing, with no zero-point, thermal or entropy terms and no spin–orbit coupling. They hold for this slab and coverage, and the slab's size wasn't varied for this case."], "doubts": ["Some of these results are doubtful; see the notes after them."], "reacting_bonds": {"site_and_mechanism": "at an OH bonded to three Zn, with that group's own hydrogen", "bonds_to_form": ["H112–Cl117", "B115–O106"], "bonds_to_break": ["O106–H112"], "bonds_free_to_break_or_stay": ["B115–Cl117"]}, "outcome": "Two saddles were found on the path. The path's largest rise is from intermediate 1 to the products apart.", "values": [{"quantity": "barrier, with further reactions", "definition": "The energy of saddle 2 less that of intermediate 1. It's the path's largest rise from a minimum to a later saddle.", "eV": {"r²SCAN+rVV10": 1.66, "HSE06-D3(BJ)": 1.77, "rev-vdW-DF2": 1.56, "RPBE": 1.57}}, {"quantity": "saddle's energy from the gas", "definition": "The energy of saddle 2 less that of the reactants apart. It's negative where the saddle lies below the gas's level.", "eV": {"r²SCAN+rVV10": -1.99, "HSE06-D3(BJ)": -2.04, "rev-vdW-DF2": -1.75, "RPBE": -0.8}}, {"quantity": "reverse barrier, with further reactions", "definition": "The energy of saddle 1 less that of intermediate 1. It's the largest such rise on the way back from the path's end.", "eV": {"r²SCAN+rVV10": 1.35, "HSE06-D3(BJ)": 1.39, "rev-vdW-DF2": 1.23, "RPBE": 1.25}}, {"quantity": "largest rise, with further reactions", "definition": "Each method's own largest rise from one state to a later one, between the reactants and the products, among the states that it calculated. In r²SCAN+rVV10 it's from intermediate 1 to the products apart.", "eV": {"r²SCAN+rVV10": 2.19, "HSE06-D3(BJ)": 2.24, "rev-vdW-DF2": 1.97, "RPBE": 1.57}}, {"quantity": "adsorption energy", "definition": "The energy of the adsorbed complex less that of the reactants apart. It's negative where the gas binds. The value includes a change of the surface's own, in which Zn102–O106 and O103–H109 parted. Places near the reacting sites were searched, and DFT also began from the lowest pose of a separate search over the whole face.", "eV": {"r²SCAN+rVV10": -2.82, "HSE06-D3(BJ)": -2.95, "rev-vdW-DF2": -2.53, "RPBE": -1.45}}, {"quantity": "reaction energy", "definition": "The energy of the products apart less that of the reactants apart. It's negative where the step releases energy. The surface after was relaxed from this path's end, and may not be in its lowest form.", "eV": {"r²SCAN+rVV10": -1.47, "HSE06-D3(BJ)": -1.57, "rev-vdW-DF2": -1.34, "RPBE": -0.9}}, {"quantity": "reaction energy before anything leaves", "definition": "The energy of the path's end less that of the reactants apart.", "eV": {"r²SCAN+rVV10": -2.0, "HSE06-D3(BJ)": -2.05, "rev-vdW-DF2": -1.76, "RPBE": -0.82}}, {"quantity": "desorption energy of what leaves", "definition": "The energy of the products apart less that of the path's end. It includes the surface's relaxation afterwards, and no barrier to it was searched for.", "eV": {"r²SCAN+rVV10": 0.53, "HSE06-D3(BJ)": 0.48, "rev-vdW-DF2": 0.42, "RPBE": -0.07}}], "notes": ["Where two minima follow each other on the path, the saddle between them wasn't located. They can differ in conformation or in bonding.", "A separate search over sites and conformers found no product of this equation alone that lies more than 0.05 eV below this path's.", "No rate is given, since the barrier or the vibrations that were calculated don't support one.", "HSE06-D3(BJ)'s exact exchange is on VASP's coarser grid (PRECFOCK = Fast). "], "states": {"about": "All of these are r²SCAN+rVV10's, unless a key names another method. An atom's number is its place in the cell, and a bonded neighbour is any atom within about 1.3 times the sum of the covalent radii, which at a saddle can be a mere contact. Energies count from the surface before the step, with any arriving gas far away. An imaginary wavenumber is from DFT's curvature along a direction that the optimiser's model gave, so its size is roughly a lower limit. Stiff vibrations are the harmonic ones above 1300 cm⁻¹, of the atoms around the reacting bonds alone. A slab's gap and edges are those of the whole thin slab at its k-points, surface states and underside included, so they aren't the material's own. Where a molecule has no bound empty level, its LUMO is a state of its box. The dipole is the whole cell's, and is positive where its positive end is on top. Bader's charges are from VASP's smooth valence density, in basins that critic2 found, and in tests lay up to 0.23 e from those of our DFT code (about 6% of Si's, and 10% of H's). ", "in_order": [{"state": "the surface before the step", "is": "a minimum", "lengths_Å": {"O106–H112": 0.96}, "stiff_vibrations_per_cm": [3816], "bonded_neighbours_Å": {"H112": "O106 0.96"}, "bader_charges_e": {"O106": -1.3, "H112": 0.6}, "gap_eV": {"r²SCAN+rVV10": 1.53, "HSE06-D3(BJ)": 2.82}, "band_edges_from_the_vacuum_eV": {"r²SCAN+rVV10": {"highest_filled": -4.21, "lowest_empty": -2.68}, "HSE06-D3(BJ)": {"highest_filled": -4.97, "lowest_empty": -2.15}}, "dipole_e_Å": 0.35}, {"state": "the arriving gas", "is": "a molecule of BCl₃", "lengths_Å": {"B115–Cl117": 1.74}, "bonded_neighbours_Å": {"B115": "Cl116 1.74, Cl117 1.74, Cl118 1.74", "Cl117": "B115 1.74"}, "bader_charges_e": {"B115": 2.09, "Cl117": -0.7}, "homo_lumo_gap_eV": {"r²SCAN+rVV10": 5.67, "HSE06-D3(BJ)": 6.54}}, {"state": "the adsorbed complex", "is": "a minimum off the path, the lowest that was found with the gas whole, which may lie at another site", "energy_eV": -2.82, "lengths_Å": {"B115–Cl117": 1.99, "B115–O103": 1.34, "Cl116–Zn96": 2.6}, "stiff_vibrations_per_cm": [3811], "bonded_neighbours_Å": {"Zn96": "O79 2.07, O89 2.08, O84 2.11, O108 2.17, O104 2.21, Cl116 2.60", "O103": "B115 1.34, Zn97 1.97", "B115": "O103 1.34, Cl118 1.82, Cl117 1.99, Cl116 2.06", "Cl116": "B115 2.06, Zn96 2.60", "Cl117": "B115 1.99, Zn91 2.61"}, "bader_charges_e": {"Zn96": 1.35, "O103": -1.5, "B115": 2.1, "Cl116": -0.68, "Cl117": -0.69, "sum over the atoms from the gas": -0.01}, "gap_eV": {"r²SCAN+rVV10": 1.6, "HSE06-D3(BJ)": 2.91}, "dipole_e_Å": -0.83, "other_bonds_since_the_reactants": "Zn91–Cl117, Zn96–Cl116, O103–B115 and O106–H109 formed, and Zn92–O103, Zn94–O106, Zn95–O103, Zn102–O106 and O103–H109 parted"}, {"state": "the path's start", "is": "a minimum", "energy_eV": -2.32, "lengths_Å": {"H112–Cl117": 2.99, "B115–O106": 1.38, "O106–H112": 0.98, "B115–Cl117": 2.09}, "other_bonds_since_the_reactants": "Zn99–Cl117 and Zn102–Cl116 formed, and Zn92–O106, Zn99–O105 and Zn102–O106 parted"}, {"state": "saddle 1", "is": "a saddle", "energy_eV": -2.3, "lengths_Å": {"H112–Cl117": 3.04, "B115–O106": 1.36, "O106–H112": 0.98, "B115–Cl117": 2.36}, "angles_deg": {"O106–H112–Cl117": 78, "B115–Cl117–H112": 40, "H112–O106–B115": 114, "Cl117–B115–O106": 105}, "stiff_vibrations_per_cm": [3376], "bonded_neighbours_Å": {"O106": "H112 0.98, B115 1.36", "H112": "O106 0.98", "B115": "O106 1.36, Cl118 1.78, Cl116 1.85", "Cl117": "Zn99 2.38"}, "bader_charges_e": {"O106": -1.5, "H112": 0.68, "B115": 2.14, "Cl117": -0.65}, "gap_eV": {"r²SCAN+rVV10": 1.61, "HSE06-D3(BJ)": 2.92}, "dipole_e_Å": -0.53, "other_bonds_since_the_reactants": "Zn99–Cl117 and Zn102–Cl116 formed, and Zn92–O106, Zn99–O105 and Zn102–O106 parted"}, {"state": "intermediate 1", "is": "a minimum", "energy_eV": -3.65, "lengths_Å": {"H112–Cl117": 3.35, "B115–O106": 1.28, "O106–H112": 1.75, "B115–Cl117": 3.53}, "stiff_vibrations_per_cm": [1501, 3261], "bonded_neighbours_Å": {"O106": "B115 1.28, Zn94 1.98", "H112": "O105 0.99", "B115": "O106 1.28, Cl118 1.76, Cl116 1.87", "Cl117": "Zn99 2.29"}, "bader_charges_e": {"O106": -1.5, "H112": 0.68, "B115": 2.16, "Cl117": -0.7}, "gap_eV": {"r²SCAN+rVV10": 1.62, "HSE06-D3(BJ)": 2.93}, "dipole_e_Å": -0.6}, {"state": "intermediate 2", "is": "a minimum", "energy_eV": -2.71, "lengths_Å": {"H112–Cl117": 1.93, "B115–O106": 1.34, "O106–H112": 1.02, "B115–Cl117": 3.73}, "other_bonds_since_the_reactants": "Zn99–Cl117 formed, and Zn92–O106, Zn94–O106 and Zn99–O105 parted"}, {"state": "saddle 2", "is": "a saddle", "energy_eV": -1.99, "lengths_Å": {"H112–Cl117": 1.3, "B115–O106": 1.28, "O106–H112": 2.54, "B115–Cl117": 4.09}, "angles_deg": {"O106–H112–Cl117": 136, "B115–Cl117–H112": 12, "H112–O106–B115": 89, "Cl117–B115–O106": 59}, "stiff_vibrations_per_cm": [1505, 2725], "bonded_neighbours_Å": {"O106": "B115 1.28, Zn102 2.02", "H112": "Cl117 1.30", "B115": "O106 1.28, Cl118 1.81, Cl116 1.82", "Cl117": "H112 1.30"}, "bader_charges_e": {"O106": -1.5, "H112": 0.36, "B115": 2.15, "Cl117": -0.37}, "gap_eV": {"r²SCAN+rVV10": 1.59, "HSE06-D3(BJ)": 2.9}, "dipole_e_Å": -0.28, "other_bonds_since_the_reactants": "Zn92–O106 and Zn94–O106 parted"}, {"state": "the path's end", "is": "a minimum", "energy_eV": -2.0, "lengths_Å": {"H112–Cl117": 1.3, "B115–O106": 1.28, "O106–H112": 2.81, "B115–Cl117": 4.15}, "stiff_vibrations_per_cm": [1514, 2647], "bonded_neighbours_Å": {"O106": "B115 1.28, Zn102 2.01", "H112": "Cl117 1.30", "B115": "O106 1.28, Cl116 1.82, Cl118 1.82", "Cl117": "H112 1.30"}, "bader_charges_e": {"O106": -1.5, "H112": 0.36, "B115": 2.15, "Cl117": -0.38}, "gap_eV": {"r²SCAN+rVV10": 1.59, "HSE06-D3(BJ)": 2.89}, "dipole_e_Å": -0.26, "other_bonds_since_the_reactants": "Zn92–O106 and Zn94–O106 parted"}, {"state": "the surface after the step", "is": "a minimum", "lengths_Å": {"B115–O106": 1.28}, "stiff_vibrations_per_cm": [1510], "bonded_neighbours_Å": {"O106": "B115 1.28, Zn102 1.98", "B115": "O106 1.28, Cl118 1.80, Cl116 1.84"}, "bader_charges_e": {"O106": -1.5, "B115": 2.15}, "gap_eV": {"r²SCAN+rVV10": 1.57, "HSE06-D3(BJ)": 2.88}, "band_edges_from_the_vacuum_eV": {"r²SCAN+rVV10": {"highest_filled": -5.4, "lowest_empty": -3.83}, "HSE06-D3(BJ)": {"highest_filled": -6.22, "lowest_empty": -3.34}}, "dipole_e_Å": -0.36, "other_bonds_since_the_reactants": "Zn92–O106 and Zn94–O106 parted"}, {"state": "the leaving gas", "is": "a molecule of HCl", "lengths_Å": {"H112–Cl117": 1.28}, "stiff_vibrations_per_cm": [2975], "bonded_neighbours_Å": {"H112": "Cl117 1.28", "Cl117": "H112 1.28"}, "bader_charges_e": {"H112": 0.3, "Cl117": -0.3}, "homo_lumo_gap_eV": {"r²SCAN+rVV10": 7.8, "HSE06-D3(BJ)": 8.31}}]}, "structures": {"about": "Positions in Å of the reacting groups and the atoms that hold them, with the vacuum along +z. The slab is periodic in its plane, so two bonded atoms may be printed a cell apart. The minima and saddles are r²SCAN+rVV10's."}, "notes_on_the_results": {"doubts": ["The path's start lies 0.50 eV above the adsorbed complex. No path up to it was converged, so a higher saddle may lie there. Or a much easier way may start from that complex.", "Intermediate 2 lies 0.95 eV above intermediate 1. No path up to it was converged, so a higher saddle may lie there.", "By the adsorbed complex, O103–H109 parted too. The equation doesn't show that, and the energies include it.", "The equation doesn't show that, and the energies include it.", "One of the potential's lowest adsorbed complexes reacted as DFT relaxed it, by this step or another, so there may be a way with no barrier, or a deeper well before the saddle.", "So it's either a very loose saddle or that of another motion on the way, such as a group's turning. Values that rest on it are this path's, and a better path may lie lower.", "The barrier counts from a well 0.83 eV below the whole adsorbed gas, in which a ligand has passed to the surface (Zn99–Cl117 formed). It isn't that of a direct exchange."]}, "run_times": ["search for the step's paths with the learned potential PET-MAD and D3(BJ) (118 atoms): 12,307 s on 16 vCPUs (AMD EPYC).", "first guesses at the step's saddles with the learned potential PET-MAD and D3(BJ) (118 atoms): 425 s on 16 vCPUs (AMD EPYC).", "searches for saddles and their ends with a learned potential, and not DFT, 3 runs (118 atoms): 40 to 834 s each on one shared H100.", "turning groups about their bonds, with no energies: 3 s on 4 vCPUs (AMD EPYC).", "relaxations with a learned potential, and not DFT, 2 runs (116 to 118 atoms): 38 to 46 s each on one shared H100.", "checks of the proposed structures with the learned potential PET-MAD and D3(BJ), 2 runs (118 atoms): 27 to 445 s each on 8 vCPUs (AMD EPYC).", "r²SCAN+rVV10 relaxation in VASP, with the learned potential PET-MAD choosing the steps, 11 runs (114 to 118 atoms): 779 to 6,215 s each on 32 vCPUs (AMD EPYC, Intel Xeon).", "r²SCAN+rVV10 single point in VASP, after a rough start in RPBE, 17 runs (114 to 118 atoms): 564 to 1,268 s each on 32 vCPUs (AMD EPYC, Intel Xeon).", "r²SCAN+rVV10 relaxation of a molecule in VASP, with the learned potential PET-MAD choosing the steps, 2 runs (2 to 4 atoms): 51 to 182 s each on 8 vCPUs (AMD EPYC, Intel Xeon).", "r²SCAN+rVV10 single point of a molecule in VASP, after a rough start in RPBE, 2 runs (2 to 4 atoms): 80 to 108 s each on 8 vCPUs (AMD EPYC, Intel Xeon).", "r²SCAN+rVV10 search for saddles and their ends in VASP, with the learned potential PET-MAD choosing the steps, 3 runs (118 atoms): 35,005 to 49,628 s each on 32 vCPUs (AMD EPYC, Intel Xeon).", "search for the lowest product with the learned potential PET-MAD and D3(BJ) (118 atoms): 306 s on 16 vCPUs (Intel Xeon).", "relaxations with the learned potential PET-MAD and D3(BJ) (116 atoms): 95 s on 16 vCPUs (AMD EPYC).", "rev-vdW-DF2 single point of a molecule in VASP, after a rough start in RPBE, 2 runs (2 to 4 atoms): 39 to 46 s each on 8 vCPUs (AMD EPYC, Intel Xeon).", "RPBE single point of a molecule in VASP, after a rough start in RPBE, 2 runs (2 to 4 atoms): 14 to 19 s each on 8 vCPUs (AMD EPYC, Intel Xeon).", "HSE06-D3(BJ) single point of a molecule in VASP, after a rough start in RPBE, 2 runs (2 to 4 atoms): 24 to 34 s each on 8 vCPUs (AMD EPYC).", "rev-vdW-DF2 single point in VASP, after a rough start in RPBE, 7 runs (114 to 118 atoms): 583 to 991 s each on 16 vCPUs (AMD EPYC, Intel Xeon).", "RPBE single point in VASP, after a rough start in RPBE, 7 runs (114 to 118 atoms): 417 to 625 s each on 16 vCPUs (AMD EPYC, Intel Xeon).", "HSE06-D3(BJ) single point in VASP, after a rough start in RPBE, 7 runs (114 to 118 atoms): 662 to 1,558 s each on 32 vCPUs (AMD EPYC, Intel Xeon).", "r²SCAN+rVV10 force constants by finite differences in VASP, 7 runs (114 to 118 atoms): 5,712 to 15,497 s each on 32 vCPUs (AMD EPYC, Intel Xeon).", "r²SCAN+rVV10 force constants by finite differences in VASP, 2 runs (2 to 4 atoms): 319 to 737 s each on 8 vCPUs (AMD EPYC)."]}